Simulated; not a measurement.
{"formula": "Zr4AsTe5", "space_group": "C2/m", "property": "orbital make-up of the electronic states", "method": {"name": "r²SCAN+rVV10, with Löwdin's projections of the states", "program": "our DFT code", "known_error": "In our tests on 61 crystals, our DFT code and VASP agreed within 0.05 eV on a centre and 1 point on a share nine times in ten, but another choice of orbitals often changes a share by 10 to 60% of itself, and typically moves a centre by 0.1 eV, or by 0.3 for an early metal's d and 0.7 for a metal's p."}, "notes": ["Our DFT code projects the states on free atoms' orbitals, made orthogonal by Löwdin's method, and our own script averages over energy, so counts and shares are approximate.", "A shell's centre is the mean energy of the middle 80% of its filled states, over all its element's atoms, and its marks are the means around their 10% and 90% points. Its count includes its share of the bonds, so a formally empty shell has one too.", "Energies are from the Fermi level, and states are counted down to −17 eV. A shell may have gaps between its marks, so its centre is a mean and needn't be a level. Weight in a distant band can pull a mark far out, and the centre too.", "Densities of states are of both spins, and are converged to about 5%, except beside narrow peaks and in dips. Those at the Fermi level are averaged over about 0.1 eV, so beside a steep edge they take in its tail.", "The rest of the states lies in shells that aren't named, such as most elements' outer s, or in no orbital, as between the atoms. Most metals' empty p shells aren't projected on, so their neighbours' counts and shares take in part of that weight.", "These states are calculated without spin–orbit coupling, which would split Te 5p."], "structure": {"cell": {"a": 17.532, "b": 3.929, "c": 8.088, "beta": 102.14}, "sites": [["Zr", "4i", 0.1544, 0, 0.0733], ["Zr", "4i", 0.4998, 0, 0.2256], ["As", "2a", 0, 0, 0], ["Te", "2c", 0, 0, 0.5], ["Te", "4i", 0.329, 0, 0.1854], ["Te", "4i", 0.3334, 0, 0.6611]], "relaxed_in": "r²SCAN+rVV10", "starting_structure": "a calculated one from the Alexandria database"}, "values": {"filled_shells": {"Zr 4d": {"electrons_per_atom": 3.0, "centre_eV": -2.85, "lower_mark_eV": null, "upper_mark_eV": -0.5}, "As 4s": {"electrons_per_atom": 1.5, "centre_eV": -12.06, "lower_mark_eV": -12.6, "upper_mark_eV": -11.0}, "As 4p": {"electrons_per_atom": 3.8, "centre_eV": -4.21, "lower_mark_eV": -5.3, "upper_mark_eV": -2.8}, "Te 5s": {"electrons_per_atom": 1.8, "centre_eV": -11.36, "lower_mark_eV": -12.0, "upper_mark_eV": -9.1}, "Te 5p": {"electrons_per_atom": 4.4, "centre_eV": -2.97, "lower_mark_eV": -4.7, "upper_mark_eV": -1.2}}, "states_at_the_fermi_level_per_eV_per_atom": 0.37, "mean_states_per_eV_per_atom_in_ranges_from_the_fermi_level": {"−1.5 to 0 eV": 0.43, "−0.3 to 0 eV": 0.39, "0 to 0.3 eV": 0.34, "0 to 1.5 eV": 0.6}, "shares_at_the_fermi_level_percent": {"Zr 4d": 73, "Te 5p": 21, "As 4p": 1, "Te 5s": 1, "the rest": 4}, "states_at_the_fermi_level_per_eV_per_atom_of_its_element": {"Zr 4d": 0.67, "As 4s": 0.005, "As 4p": 0.035, "Te 5s": 0.004, "Te 5p": 0.15}}, "ground_state": {"method": "r²SCAN+rVV10", "program": "our DFT code", "energy_above_hull_meV_per_atom": 23, "magnetic_order": "none"}, "notes_on_the_results": {"notes": ["Part of Zr 4d lies far down, among the s bands, which pull its lower mark down to −7.5 eV, so that isn't given as a value.", "Within 1.5 eV of the Fermi level the density of states, per eV and atom and averaged over about 0.1 eV, is highest (1.36) at the upper end of that range. Within 1.5 eV of the Fermi level it is lowest (0.30) at +0.70 eV."]}, "run_times": {"this_property": ["Our DFT code, r²SCAN+rVV10 single point with density of states (10 atoms, 405 k-points, 2,601-point k-mesh for the density of states): 88 s on 16 vCPUs (AMD EPYC)."]}}